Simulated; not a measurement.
{"formula": "GdPt2Ge2", "space_group": "P4/nmm", "property": "Bader charges", "method": {"name": "r²SCAN, with Bader's analysis of the density", "program": "our DFT code", "known_error": "In our tests on over 100 crystals, our DFT code's and VASP's mean charges of an element differed by 0.01 e in the median, and by about 0.3 e at most, in perchlorates, where our DFT code's match a calculation with all the electrons."}, "notes": ["Sites are numbered by element in the order of the structure's list, and are given only where an element's atoms differ by 0.05 e or more.", "A Bader charge is not an oxidation state: in a salt it's usually smaller, and in an alloy it also counts how the atoms share the space.", "Our own script averages the atoms' charges, and gives any maximum of the density on a bond between two like atoms of a non-metal or metalloid to those atoms.", "Electrons between the atoms, as in an electride, count as an atom's unless the density has a maximum there.", "The values leave out spin–orbit coupling.", "The remaining notes are on the crystal's structure and ground state.", "r²SCAN can choose the wrong magnetic order in a metal."], "caution": "The crystal's structure or ground state is in some doubt; see the notes after the results.", "values": {"mean_charges_e": {"Gd": 1.71, "Pt": -1.17, "Ge": 0.31}, "charges_of_unlike_sites_e": {"Pt1": -0.95, "Pt2": -1.39}, "mean_basin_volumes_Å3": {"Gd": 17.6, "Pt": 22.6, "Ge": 15.1}}, "structure": {"origin_choice": 2, "cell": {"a": 4.313, "c": 9.997}, "sites": [["Gd", "2c", 0.25, 0.25, 0.2513], ["Pt", "2a", 0.75, 0.25, 0], ["Pt", "2c", 0.25, 0.25, 0.625], ["Ge", "2b", 0.75, 0.25, 0.5], ["Ge", "2c", 0.25, 0.25, 0.8682]], "relaxed_in": "r²SCAN", "starting_structure": "a calculated one from the Open Quantum Materials Database"}, "ground_state": {"method": "r²SCAN", "program": "our DFT code", "energy_above_hull_meV_per_atom": 15, "magnetic_order": "antiferromagnetic"}, "notes_on_the_results": {"notes": ["The remaining notes are on the crystal's structure and ground state.", "The crystal lies 15 meV per atom above another structure of this formula, one built by analogy with a form of LaPt₂Ge₂, in space group P2_1/c.", "In its magnetic order, a distortion strains the crystal by up to 0.2%, which is averaged out in the structure that is given."]}, "run_times": {"this_property": ["Our DFT code, r²SCAN single point with Bader charges (20 atoms, 256 k-points, spin-polarised): 3.0 min on 16 vCPUs (AMD EPYC)."]}}